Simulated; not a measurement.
{"formula": "Mn2FeSi", "space_group": "F-43m", "property": "magnetic moments under pressure", "method": {"name": "r²SCAN, from cells of slightly less and more volume with the shape and atoms relaxed, at 0 K", "program": "dft", "known_error": "In our tests of r²SCAN on three strongly magnetic metals, the net moment's fall with pressure was within 12% of the measured one in two of them, but three times too small in YFe₂, and in 29 crystals whose d ln m/d ln V was 1 or more, another meta-GGA found no magnetic order in half, and typically differed by a factor of two in the rest."}, "notes": ["r²SCAN can give V, Cr or Mn moments that are too large, or that the real metal lacks, and may then make it far too soft. In one test, on ten metals in which a third or more of the atoms were of those elements and had at least 1 μB, three bulk moduli were 24 to 43% below the measured ones, and the rest within 18%.", "The remaining notes are on the crystal's structure and ground state.", "r²SCAN puts the magnetic metals Cr, Fe and Co too low in energy beside many of their compounds, so one that has been made can seem unstable, most of all where that element is among its competing phases.", "r²SCAN can give a metal moments that are too large, or that the real one lacks, and can choose the wrong order."], "caution": "The crystal's structure or ground state is in some doubt; see the notes after the results.", "structure": {"cell": {"a": 5.653}, "sites": [["Mn", "4a", 0, 0, 0], ["Mn", "4c", 0.25, 0.25, 0.25], ["Fe", "4b", 0.5, 0.5, 0.5], ["Si", "4d", 0.75, 0.75, 0.75]], "relaxed_in": "r²SCAN", "starting_structure": "a calculated one from the Open Quantum Materials Database"}, "values": {"log_moment_slope_with_log_volume": 2.56, "hydrostatic_bulk_modulus_GPa": 135}, "ground_state": {"method": "r²SCAN", "program": "dft", "energy_above_hull_meV_per_atom": 53, "magnetic_order": "ferrimagnetic"}, "notes_on_the_results": {"notes": ["With 2% less and more volume (steps of 0.02 in ln V), and the shape and atoms relaxed, in the same magnetic order, the pressure changes by +2.84 and −2.54 GPa, which is a bulk modulus of 135 GPa.", "The integral of the spin density's size, which is 1.66 μB per atom, changes by −5.25% when squeezed and by +4.99% when stretched, so d ln m/d ln V is 2.56. The net moment doesn't change.", "The remaining notes are on the crystal's structure and ground state.", "Learned potentials relaxed some other structures of this formula and put them higher, and DFT didn't calculate them, so one may still be lower."]}, "run_times": {"this_property": ["r²SCAN relaxation in a fixed cell, 3 runs (4 atoms, 17×17×17 k-mesh, spin-polarised, 1 step): 8 to 13 s each on 16 vCPUs (AMD EPYC), summing to 31 s."]}}